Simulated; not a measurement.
{"material": "Ga(010) on CaTiO₃(001) (orthorhombic perovskite structure)", "family": "metal films on oxides and halides", "design": {"metal": "Ga(010)", "substrate": "CaTiO3(001)"}, "interface": "Ga(010) on CaTiO₃(001) (orthorhombic perovskite structure)", "metal_structure": "α-gallium", "model": "A clean film on a clean face, at 0 K. It is strained to a common cell with at least six of its atoms to a layer, and never to a smaller one or a multiple of that, even where the two lattices match, so it usually meets the face at many different sites. The work of adhesion is the work to part them, or twice the metal's surface energy if that is less. The contact angle follows from it by the Young–Dupré equation.", "method": "r²SCAN+rVV10 with PAW at 450 eV, in the DFT code. The learned potential PET-MAD searched for the face's reconstruction and the film's placing, and DFT relaxed the lowest that it found, with the ceramic's lower half held and the film's outer layers rigid. There is no dipole correction. Each material's crystal and surface energy, and an insulator's band edges, were calculated once beforehand, and aren't among this design's timed runs.", "check_against_measurements": {"summary": "The work of adhesion was compared with published wetting, mostly read at second hand (Harding 1970, Ogino 1973, Li 1992, Gladkikh 2015, and others). Nearly all is of liquid drops, whose works were divided by 0.78, the median ratio of the liquids' measured tensions to the calculated surface energies. On 46 pairs, changes were 0.73 J/m² off, against 0.84 for predicting none, but changes of substrate alone were no better than predicting none, and Fe, Co and Ni on silica came out about 1 J/m² too low. So the least change is supported only for a change of metal. A single contact angle, fitted to all pairs, does better, at 0.60. Pairs that reacted in the laboratory were left out, though some are allowed here, such as Ti on MgO. The angle was not scored, and the height and the barrier are unchecked. Three pairs that were found later, on Y₂O₃ and BaTiO₃, were missed by 0.4 to 0.6 J/m², and leave those figures nearly as they are. Only 16 of the listed crystals were compared, so the rest are unchecked, as are films of Sb, Bi and compounds.", "properties": {"work of adhesion": {"bar": "missed, with an error in a change of 0.73 J/m² where at most 0.45 was allowed, and 73% of signs right where 80% were needed", "least_change_taken_as_resolved": "0.8 J/m²"}}, "failed": {"a work of adhesion's change between two substrates": "an error in a change of 0.68 J/m², against a bar of 0.45 and 0.60 for predicting no change"}}, "warnings": ["A barrier below about 1 eV may be no barrier at all, since r²SCAN's Fermi level stops near its own conduction edge, which lies up to 0.8 eV below HSE06's.", "There is no Hubbard U, and no spin unless the metal is a magnet, so electrons that pass to the oxide's cations are poorly described."], "caution": "Some of these results are doubtful; see the notes after them.", "work_of_adhesion_J_per_m2": 0.86, "work_to_part_J_per_m2": 0.86, "work_to_part_before_sides_relax_J_per_m2": 1.36, "work_to_part_by_PET_MAD_J_per_m2": 0.65, "contact_angle_degrees": 110, "metal_surface_energy_J_per_m2": 1.32, "ceramic_surface_energy_mean_of_both_faces_J_per_m2": 1.35, "first_layer_above_highest_ceramic_atom_angstrom": 1.87, "first_layer_to_nearest_ceramic_atom": {"Ga–O": {"least_angstrom": 1.91, "mean_angstrom": 2.68}, "Ga–Ca": {"least_angstrom": 3.17, "mean_angstrom": 3.44}, "Ga–Ti": {"least_angstrom": 2.95, "mean_angstrom": 3.5}}, "in_the_top_angstrom_of_a_cell_of_the_bare_face": "4 O, 2 Ca and 2 Ti", "area_angstrom2": 124.0, "film_principal_strains": [0.0414, -0.0091], "angle_as_laid_between_film_shortest_in_plane_bond_and_face_shortest_repeat_degrees": 0.3, "k_mesh": [3, 2, 1], "electron_barrier_with_HSE06_edges_eV": 0.18, "ceramic_HSE06_gap_on_its_mesh_eV": 3.94, "barrier_range_over_the_middle_atoms_eV": 0.66, "barrier_definition": "The bulk's HSE06 conduction edge, lined up on the electrostatic potential at the slab's middle atoms, less the slab's r²SCAN+rVV10 Fermi level. The range is the span of those atoms' line-ups. That span is between single sites of a thin, relaxed slab, and isn't the mean's error. In 173 test designs the innermost atoms alone moved the mean by at most about 0.25 eV.", "bulk_HSE06_and_r2SCAN_edges_seconds_on_16_CPUs": 83, "crystals": ["CaTiO₃ is indexed in Pnma, with a = 5.435 Å, b = 7.608 Å, c = 5.350 Å, as DFT relaxed it. It started from the Crystallography Open Database's entry 1567488, which PET-MAD relaxed first.", "Ga is indexed in Cmce, with a = 4.461 Å, b = 7.564 Å, c = 4.491 Å, as DFT relaxed it."], "structure_relaxed_by_PET_MAD": {"cell_angstrom": [[5.435, 7.608, 0.0], [-10.869, 7.608, 0.0], [0.0, 0.0, 31.898]], "elements": ["O", "O", "O", "O", "O", "O", "O", "O", "O", "Ca", "Ca", "Ca", "Ti", "Ti", "Ti", "Ti", "Ti", "Ti", "Ca", "Ca", "Ca", "O", "O", "O", "O", "O", "O", "O", "O", "O", "O", "O", "O", "O", "O", "O", "O", "O", "O", "Ca", "Ca", "Ca", "Ti", "Ti", "Ti", "Ti", "Ti", "Ti", "Ca", "Ca", "Ca", "O", "O", "O", "O", "O", "O", "O", "O", "O", "O", "O", "O", "O", "O", "O", "O", "O", "O", "Ca", "Ca", "Ca", "Ti", "Ti", "Ti", "Ti", "Ti", "Ti", "Ca", "Ca", "Ca", "O", "O", "O", "O", "O", "O", "O", "O", "O", "O", "O", "O", "O", "O", "O", "O", "O", "O", "Ca", "Ca", "Ca", "Ti", "Ti", "Ti", "Ti", "Ti", "Ti", "Ca", "Ca", "Ca", "O", "O", "O", "O", "O", "O", "O", "O", "O", "Ga", "Ga", "Ga", "Ga", "Ga", "Ga", "Ga", "Ga", "Ga", "Ga", "Ga", "Ga", "Ga", "Ga", "Ga", "Ga", "Ga", "Ga", "Ga", "Ga", "Ga", "Ga", "Ga", "Ga", "Ga", "Ga", "Ga", "Ga", "Ga", "Ga", "Ga", "Ga", "Ga", "Ga", "Ga", "Ga", "Ga", "Ga", "Ga", "Ga", "Ga", "Ga", "Ga", "Ga", "Ga", "Ga", "Ga", "Ga", "Ga", "Ga", "Ga", "Ga", "Ga", "Ga", "Ga", "Ga", "Ga", "Ga", "Ga", "Ga", "Ga", "Ga", "Ga", "Ga", "Ga", "Ga", "Ga", "Ga", "Ga", "Ga", "Ga", "Ga"], "positions_angstrom": [[-0.917, 11.352, 5.5], [-6.352, 11.352, 5.5], [-0.917, 3.744, 5.5], [-0.917, 7.666, 5.5], [-6.352, 7.666, 5.5], [4.517, 7.666, 5.5], [-2.886, 13.313, 5.98], [2.549, 5.705, 5.98], [-2.886, 5.705, 5.98], [-5.208, 9.509, 6.401], [0.227, 1.901, 6.401], [0.227, 9.509, 6.401], [-2.404, 7.555, 6.432], [-7.839, 7.555, 6.432], [3.031, 7.555, 6.432], [-2.404, 11.463, 6.432], [-7.839, 11.463, 6.432], [-2.404, 3.855, 6.432], [-5.246, 5.705, 6.199], [-5.246, 13.313, 6.199], [0.188, 5.705, 6.199], [-2.844, 9.509, 6.447], [-8.278, 9.509, 6.447], [2.591, 9.509, 6.447], [-4.314, 11.598, 7.495], [1.121, 3.99, 7.495], [-4.314, 3.99, 7.495], [-9.749, 7.42, 7.495], [1.121, 7.42, 7.495], [-4.314, 7.42, 7.495], [-1.641, 11.666, 8.058], [-7.075, 11.666, 8.058], [-1.641, 4.058, 8.058], [-7.075, 7.352, 8.058], [3.794, 7.352, 8.058], [-1.641, 7.352, 8.058], [-0.138, 9.509, 8.684], [-5.572, 9.509, 8.684], [-0.138, 1.902, 8.684], [-2.866, 13.313, 9.132], [2.568, 5.705, 9.132], [-2.866, 5.705, 9.132], [-5.295, 7.622, 9.054], [-10.73, 7.622, 9.054], [0.14, 7.622, 9.054], [-5.295, 11.397, 9.054], [0.14, 3.789, 9.054], [-5.295, 3.789, 9.054], [-2.463, 9.509, 9.134], [-7.897, 9.509, 9.134], [-2.463, 1.901, 9.134], [-5.307, 13.313, 9.452], [0.127, 5.705, 9.452], [-5.307, 5.705, 9.452], [-3.856, 11.104, 10.22], [1.579, 3.496, 10.22], [-3.856, 3.496, 10.22], [-3.856, 7.916, 10.22], [-9.291, 7.916, 10.22], [1.579, 7.916, 10.22], [-1.148, 11.112, 10.735], [-6.579, 11.143, 10.724], [-1.127, 3.52, 10.748], [-1.136, 7.903, 10.754], [-6.586, 7.87, 10.731], [4.297, 7.901, 10.731], [-8.046, 5.693, 11.434], [2.78, 5.728, 11.464], [-2.579, 5.7, 11.451], [-5.207, 9.498, 11.694], [0.267, 1.898, 11.772], [0.28, 9.522, 11.735], [-2.598, 7.617, 11.839], [-8.088, 7.599, 11.834], [2.844, 7.636, 11.857], [-2.646, 11.379, 11.831], [-8.043, 11.401, 11.849], [-2.574, 3.8, 11.844], [-5.634, 5.653, 11.684], [-5.621, 13.341, 11.725], [-0.087, 5.73, 11.75], [-2.913, 9.49, 12.25], [-8.273, 9.507, 12.231], [2.601, 9.535, 12.238], [-4.417, 11.732, 12.825], [1.061, 4.035, 12.834], [-4.386, 4.071, 12.902], [-9.832, 7.302, 12.87], [1.048, 7.451, 12.861], [-4.402, 7.252, 12.827], [-1.684, 11.609, 13.427], [-7.097, 11.694, 13.457], [-1.642, 4.009, 13.5], [-7.126, 7.371, 13.464], [3.803, 7.403, 13.459], [-1.694, 7.376, 13.491], [-0.241, 9.523, 14.243], [-5.576, 9.469, 14.1], [-0.002, 1.929, 14.227], [-8.091, 5.651, 14.768], [2.804, 5.793, 14.726], [-2.639, 5.659, 14.792], [-5.359, 7.484, 14.294], [-10.622, 7.665, 14.523], [0.129, 7.627, 14.413], [-5.249, 11.361, 14.389], [0.206, 3.902, 14.435], [-5.376, 3.837, 14.381], [-2.596, 9.415, 14.594], [-7.98, 9.534, 14.546], [-2.442, 1.959, 14.554], [-5.651, 13.259, 15.257], [0.051, 5.749, 14.692], [-5.694, 5.671, 14.871], [-3.8, 11.246, 15.366], [1.773, 3.809, 15.541], [-3.918, 3.612, 15.595], [-3.962, 7.59, 15.543], [-9.122, 7.693, 15.431], [1.625, 7.858, 15.572], [-5.349, 13.326, 17.209], [-2.648, 17.046, 18.131], [-9.012, 15.708, 17.452], [-6.423, 19.501, 17.169], [-12.558, 18.584, 17.276], [-9.652, 22.677, 17.444], [-6.379, 15.926, 17.192], [-3.702, 19.34, 17.45], [-9.854, 18.545, 17.405], [-6.837, 22.407, 17.198], [-13.633, 20.84, 18.202], [-11.115, 24.933, 17.194], [-6.657, 11.56, 18.834], [-4.373, 15.238, 18.82], [-10.38, 13.718, 18.738], [-7.763, 17.763, 18.793], [-13.594, 16.533, 18.863], [-10.997, 20.332, 18.849], [-7.608, 13.94, 18.75], [-5.176, 17.746, 18.893], [-11.039, 16.557, 18.791], [-8.322, 20.53, 18.707], [-14.908, 18.712, 18.888], [-11.926, 22.752, 18.807], [-7.129, 14.593, 21.191], [-4.412, 18.397, 21.191], [-10.752, 17.129, 21.191], [-8.035, 20.933, 21.191], [-14.375, 19.665, 21.191], [-11.658, 23.468, 21.191], [-4.421, 14.58, 21.191], [-1.704, 18.384, 21.191], [-8.044, 17.116, 21.191], [-5.327, 20.92, 21.191], [-11.667, 19.652, 21.191], [-8.95, 23.456, 21.191], [-8.488, 12.691, 22.616], [-5.77, 16.495, 22.616], [-12.111, 15.227, 22.616], [-9.394, 19.031, 22.616], [-15.734, 17.763, 22.616], [-13.017, 21.566, 22.616], [-5.78, 12.678, 22.616], [-3.062, 16.482, 22.616], [-9.403, 15.214, 22.616], [-6.685, 19.018, 22.616], [-13.026, 17.75, 22.616], [-10.308, 21.554, 22.616], [-5.318, 13.325, 24.973], [-2.6, 17.129, 24.973], [-8.941, 15.861, 24.973], [-6.223, 19.665, 24.973], [-12.564, 18.397, 24.973], [-9.846, 22.2, 24.973], [-6.232, 15.848, 24.973], [-3.515, 19.652, 24.973], [-9.856, 18.384, 24.973], [-7.138, 22.188, 24.973], [-13.479, 20.92, 24.973], [-10.761, 24.724, 24.973], [-6.676, 11.423, 26.398], [-3.959, 15.227, 26.398], [-10.299, 13.959, 26.398], [-7.582, 17.763, 26.398], [-13.922, 16.495, 26.398], [-11.205, 20.299, 26.398], [-7.591, 13.946, 26.398], [-4.874, 17.75, 26.398], [-11.214, 16.482, 26.398], [-8.497, 20.286, 26.398], [-14.837, 19.018, 26.398], [-12.12, 22.822, 26.398]]}, "structure_relaxed_by_DFT": {"cell_angstrom": [[5.435, 7.608, 0.0], [-10.869, 7.608, 0.0], [0.0, 0.0, 31.898]], "elements": ["O", "O", "O", "O", "O", "O", "O", "O", "O", "Ca", "Ca", "Ca", "Ti", "Ti", "Ti", "Ti", "Ti", "Ti", "Ca", "Ca", "Ca", "O", "O", "O", "O", "O", "O", "O", "O", "O", "O", "O", "O", "O", "O", "O", "O", "O", "O", "Ca", "Ca", "Ca", "Ti", "Ti", "Ti", "Ti", "Ti", "Ti", "Ca", "Ca", "Ca", "O", "O", "O", "O", "O", "O", "O", "O", "O", "O", "O", "O", "O", "O", "O", "O", "O", "O", "Ca", "Ca", "Ca", "Ti", "Ti", "Ti", "Ti", "Ti", "Ti", "Ca", "Ca", "Ca", "O", "O", "O", "O", "O", "O", "O", "O", "O", "O", "O", "O", "O", "O", "O", "O", "O", "O", "Ca", "Ca", "Ca", "Ti", "Ti", "Ti", "Ti", "Ti", "Ti", "Ca", "Ca", "Ca", "O", "O", "O", "O", "O", "O", "O", "O", "O", "Ga", "Ga", "Ga", "Ga", "Ga", "Ga", "Ga", "Ga", "Ga", "Ga", "Ga", "Ga", "Ga", "Ga", "Ga", "Ga", "Ga", "Ga", "Ga", "Ga", "Ga", "Ga", "Ga", "Ga", "Ga", "Ga", "Ga", "Ga", "Ga", "Ga", "Ga", "Ga", "Ga", "Ga", "Ga", "Ga", "Ga", "Ga", "Ga", "Ga", "Ga", "Ga", "Ga", "Ga", "Ga", "Ga", "Ga", "Ga", "Ga", "Ga", "Ga", "Ga", "Ga", "Ga", "Ga", "Ga", "Ga", "Ga", "Ga", "Ga", "Ga", "Ga", "Ga", "Ga", "Ga", "Ga", "Ga", "Ga", "Ga", "Ga", "Ga", "Ga"], "positions_angstrom": [[-0.917, 11.352, 5.5], [-6.352, 11.352, 5.5], [-0.917, 3.744, 5.5], [-0.917, 7.666, 5.5], [-6.352, 7.666, 5.5], [4.517, 7.666, 5.5], [-2.886, 13.313, 5.98], [2.549, 5.705, 5.98], [-2.886, 5.705, 5.98], [-5.208, 9.509, 6.401], [0.227, 1.901, 6.401], [0.227, 9.509, 6.401], [-2.404, 7.555, 6.432], [-7.839, 7.555, 6.432], [3.031, 7.555, 6.432], [-2.404, 11.463, 6.432], [-7.839, 11.463, 6.432], [-2.404, 3.855, 6.432], [-5.246, 5.705, 6.199], [-5.246, 13.313, 6.199], [0.188, 5.705, 6.199], [-2.844, 9.509, 6.447], [-8.278, 9.509, 6.447], [2.591, 9.509, 6.447], [-4.314, 11.598, 7.495], [1.121, 3.99, 7.495], [-4.314, 3.99, 7.495], [-9.749, 7.42, 7.495], [1.121, 7.42, 7.495], [-4.314, 7.42, 7.495], [-1.641, 11.666, 8.058], [-7.075, 11.666, 8.058], [-1.641, 4.058, 8.058], [-7.075, 7.352, 8.058], [3.794, 7.352, 8.058], [-1.641, 7.352, 8.058], [-0.138, 9.509, 8.684], [-5.572, 9.509, 8.684], [-0.138, 1.902, 8.684], [-2.866, 13.313, 9.132], [2.568, 5.705, 9.132], [-2.866, 5.705, 9.132], [-5.295, 7.622, 9.054], [-10.73, 7.622, 9.054], [0.14, 7.622, 9.054], [-5.295, 11.397, 9.054], [0.14, 3.789, 9.054], [-5.295, 3.789, 9.054], [-2.463, 9.509, 9.134], [-7.897, 9.509, 9.134], [-2.463, 1.901, 9.134], [-5.307, 13.313, 9.452], [0.127, 5.705, 9.452], [-5.307, 5.705, 9.452], [-3.856, 11.104, 10.22], [1.579, 3.496, 10.22], [-3.856, 3.496, 10.22], [-3.856, 7.916, 10.22], [-9.291, 7.916, 10.22], [1.579, 7.916, 10.22], [-1.146, 11.111, 10.711], [-6.576, 11.144, 10.693], [-1.123, 3.506, 10.711], [-1.132, 7.921, 10.717], [-6.577, 7.866, 10.703], [4.298, 7.898, 10.701], [-8.055, 5.692, 11.413], [2.771, 5.724, 11.45], [-2.564, 5.701, 11.423], [-5.205, 9.51, 11.682], [0.272, 1.89, 11.768], [0.289, 9.533, 11.736], [-2.584, 7.619, 11.821], [-8.088, 7.595, 11.828], [2.839, 7.637, 11.859], [-2.653, 11.386, 11.834], [-8.043, 11.406, 11.855], [-2.563, 3.804, 11.83], [-5.65, 5.642, 11.702], [-5.632, 13.339, 11.739], [-0.069, 5.728, 11.78], [-2.893, 9.486, 12.237], [-8.235, 9.496, 12.209], [2.633, 9.543, 12.221], [-4.415, 11.708, 12.797], [1.07, 3.977, 12.792], [-4.355, 4.087, 12.901], [-9.823, 7.325, 12.83], [1.055, 7.492, 12.81], [-4.367, 7.222, 12.82], [-1.668, 11.643, 13.405], [-7.09, 11.699, 13.446], [-1.605, 4.041, 13.466], [-7.109, 7.338, 13.444], [3.812, 7.386, 13.437], [-1.662, 7.342, 13.45], [-0.244, 9.524, 14.192], [-5.553, 9.453, 14.052], [-0.005, 1.926, 14.231], [-8.054, 5.652, 14.794], [2.806, 5.805, 14.758], [-2.799, 5.656, 14.635], [-5.346, 7.515, 14.268], [-10.604, 7.656, 14.5], [0.145, 7.636, 14.39], [-5.235, 11.362, 14.392], [0.229, 3.899, 14.419], [-5.368, 3.826, 14.389], [-2.582, 9.413, 14.568], [-7.97, 9.532, 14.52], [-2.409, 1.963, 14.526], [-5.586, 13.273, 15.148], [0.207, 5.748, 14.6], [-5.629, 5.677, 14.858], [-3.769, 11.244, 15.339], [1.799, 3.768, 15.513], [-3.886, 3.587, 15.548], [-3.938, 7.636, 15.5], [-9.094, 7.697, 15.396], [1.645, 7.89, 15.519], [-5.315, 13.404, 17.102], [-2.629, 17.291, 18.676], [-8.973, 15.821, 17.39], [-6.422, 19.615, 17.061], [-12.504, 18.616, 17.176], [-9.724, 22.695, 17.382], [-6.352, 15.875, 17.146], [-3.726, 19.342, 17.405], [-9.845, 18.528, 17.367], [-6.803, 22.375, 17.027], [-13.628, 20.79, 18.226], [-11.285, 24.989, 17.096], [-6.513, 11.728, 18.772], [-4.255, 15.25, 18.708], [-10.368, 13.769, 18.653], [-7.723, 17.873, 18.72], [-13.6, 16.498, 18.733], [-10.969, 20.408, 18.758], [-7.687, 13.946, 18.66], [-5.2, 17.723, 18.761], [-11.073, 16.518, 18.695], [-8.339, 20.594, 18.593], [-14.897, 18.647, 18.778], [-12.016, 22.803, 18.626], [-7.114, 14.577, 21.081], [-4.396, 18.381, 21.081], [-10.737, 17.113, 21.081], [-8.02, 20.917, 21.081], [-14.36, 19.649, 21.081], [-11.643, 23.453, 21.081], [-4.406, 14.564, 21.081], [-1.688, 18.368, 21.081], [-8.029, 17.1, 21.081], [-5.311, 20.904, 21.081], [-11.652, 19.636, 21.081], [-8.934, 23.44, 21.081], [-8.472, 12.675, 22.506], [-5.755, 16.479, 22.506], [-12.096, 15.211, 22.506], [-9.378, 19.015, 22.506], [-15.719, 17.747, 22.506], [-13.001, 21.551, 22.506], [-5.764, 12.662, 22.506], [-3.047, 16.466, 22.506], [-9.387, 15.198, 22.506], [-6.67, 19.002, 22.506], [-13.01, 17.734, 22.506], [-10.293, 21.538, 22.506], [-5.302, 13.309, 24.863], [-2.585, 17.113, 24.863], [-8.925, 15.845, 24.863], [-6.208, 19.649, 24.863], [-12.548, 18.381, 24.863], [-9.831, 22.185, 24.863], [-6.217, 15.832, 24.863], [-3.5, 19.636, 24.863], [-9.84, 18.368, 24.863], [-7.123, 22.172, 24.863], [-13.463, 20.904, 24.863], [-10.746, 24.708, 24.863], [-6.661, 11.407, 26.288], [-3.944, 15.211, 26.288], [-10.284, 13.943, 26.288], [-7.567, 17.747, 26.288], [-13.907, 16.479, 26.288], [-11.19, 20.283, 26.288], [-7.576, 13.93, 26.288], [-4.858, 17.734, 26.288], [-11.199, 16.466, 26.288], [-8.482, 20.27, 26.288], [-14.822, 19.002, 26.288], [-12.105, 22.806, 26.288]]}, "notes_on_the_results": {"warnings": ["Ga(010) is a costly face of α-Ga (1.32 J/m², against 0.75 for (100) by the same method), so it overstates how strongly gallium can hold."]}, "run_times": ["search of a film's placings with PET-MAD (192 atoms): 269 s on 16 vCPUs (AMD EPYC).", "r²SCAN+rVV10 relaxation of a slab, 5 runs (72 to 192 atoms): 55 to 1,473 s each on 16 vCPUs (AMD EPYC, Intel Xeon).", "r²SCAN+rVV10 levels of a slab (192 atoms): 150 s on 16 vCPUs (AMD EPYC)."]}